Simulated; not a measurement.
{"formula": "SrAg2Ga2", "space_group": "I4/mmm", "property": "relaxed structure and formation energy", "method": {"name": "r²SCAN", "program": "dft", "known_error": "On alloys and other crystals with few anions or none in our tests, it missed measured formation enthalpies by 0.05 eV per atom and volumes by 1.5% on average. Its competing phases and elements may have used any of our builds. Put on one zero, their energies agreed within 0.13 meV per atom in nine of ten, but about one magnetic run in fifty ended in another state."}, "notes": ["A learned potential took the relaxation's first steps, and DFT finished it. No distortion of lower symmetry was looked for, except any that an order of spins or orbitals brings, so the crystal may be unstable against one.", "The hull is built from a list of measured and predicted phases of these elements, in the same method. Most of those were relaxed by a learned potential and then loosely by DFT, which in a few left the potential's cell as it was.", "In our tests the cohesive energies of 22 transition metals missed by 0.4 eV per atom on average, and a compound carries its elements' errors in proportion.", "The states at the Fermi level are averaged over about 0.1 eV.", "The formation energy is relative to fcc Sr (ferromagnetic in r²SCAN, unlike the real metal; the moments lower that metal by about 8 meV per Sr atom), fcc Ag and α-Ga."], "values": {"formation_energy_eV_per_atom": -0.265, "energy_above_hull_meV_per_atom": 96, "cohesive_energy_eV_per_atom": 2.91, "band_gap_eV": 0.0, "states_at_fermi_level_per_eV_per_atom": 0.46, "unenhanced_sommerfeld_coefficient_mJ_per_K2_per_mol_of_atoms": 1.08, "density_g_per_cm3": 6.62, "volume_Å3_per_atom": 22.2, "magnetic_order": "none", "dimensions_of_bonding": 3, "is_polar": false, "nearest_neighbours_Å": {"Ag–Ga": 2.64, "Sr–Ag": 3.43}, "neighbours": {"Sr": "8 Ag at 3.43 Å and 8 Ga at 3.59 Å", "Ag": "4 Ga at 2.64 Å, 1 Ag at 2.78 Å and 4 Sr at 3.43 Å", "Ga": "4 Ag at 2.64 Å, 4 Ga at 3.14 Å and 4 Sr at 3.59 Å [distorted cuboctahedron]"}, "lowest_mixture_of_other_formulas": [{"formula": "SrGa2", "space_group": "P6/mmm", "share_of_atoms": 0.6, "formation_energy_eV_per_atom": -0.602, "structure_is_from": "the Materials Project"}, {"formula": "Ag", "share_of_atoms": 0.4}], "energy_above_that_mixture_meV_per_atom": 96}, "structure": {"cell": {"a": 4.44, "c": 11.263}, "sites": [["Sr", "2a", 0, 0, 0], ["Ag", "4e", 0, 0, 0.3764], ["Ga", "4d", 0, 0.5, 0.25]], "relaxed_in": "r²SCAN", "before_relaxation": {"source": "a calculated one from the Open Quantum Materials Database", "space_group": "I4/mmm", "cell": {"a": 4.468, "c": 11.543}, "sites": [["Sr", "2a", 0, 0, 0], ["Ag", "4e", 0, 0, 0.3787], ["Ga", "4d", 0, 0.5, 0.25]]}}, "notes_on_the_results": {"notes": ["Another structure of this formula, one from OQMD in space group I4/mmm too but with its atoms arranged differently, lies 73 meV per atom below the crystal. That structure has a formation energy of −0.338 eV per atom and 21.8 Å³ per atom, and is listed with 5 atoms in its primitive cell. On its own mesh of k-points, that structure's gap is zero in r²SCAN.", "No lower state came from starting with parallel spins."]}, "run_times": {"relaxation_and_ground_state": ["The learned potential PET-MAD, first guess at the structure, which DFT may not use (5 atoms): 12 s on 4 vCPUs (AMD EPYC).", "r²SCAN single point, 5 runs (5 atoms): from 5 s (288 k-points, light settings) to 11 s (864 k-points) on 4 vCPUs (Intel Xeon), summing to 42 s.", "r²SCAN relaxation (5 atoms, 400 k-points, 6 steps): 16 s on 4 vCPUs (Intel Xeon).", "r²SCAN single point with band energies (5 atoms, 400 k-points, bands at 184 k-points): 17 s on 4 vCPUs (Intel Xeon).", "Together these used 5.8 vCPU-minutes."]}}